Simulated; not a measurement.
{"formula": "Mg4CoO5", "space_group": "P-1", "property": "refractive index and optical absorption", "method": {"name": "r²SCAN+U by independent particles, moved to HSE06's gap, without excitons, local fields, phonons or spin–orbit coupling", "program": "dft", "known_error": "We have no test on magnets, and in our tests on 54 other crystals with direct gaps over 1.2 eV, it missed the refractive index measured below the gap by 3% on average."}, "notes": ["In a magnet one shift for all transitions is crude, and those within an ion's own shell, which colour many such crystals, are missing.", "The onsets share the error of HSE06's gap. In our tests on 44 magnetic insulators of 3d metals, HSE06 missed the measured gap, mostly an edge of absorption, by 0.7 eV on average, and was usually too wide.", "The remaining notes are on the crystal's structure and ground state.", "In our tests on oxides, the gap in r²SCAN with a U missed measured ones by 0.5 eV on average, and was about as often too wide as too narrow.", "r²SCAN+U can choose the wrong magnetic order, or give one to a crystal that really has none."], "caution": "Some of these results are doubtful; see the notes after them.", "values": {"refractive_index_at_long_wavelengths": 1.77, "electronic_permittivity": 3.13, "refractive_index_at_589_nm": 1.79, "birefringence_at_long_wavelengths": 0.003, "birefringence_at_589_nm": 0.004, "abbe_number": 52, "onset_of_direct_absorption_at_1_per_μm_eV": 4.48, "onset_above_band_gap_eV": 0.01, "onset_of_direct_absorption_at_10_per_μm_eV": 6.47, "direct_absorption_at_589_nm_per_μm": 0, "efficiency_of_an_ideal_solar_cell_0.5_μm_thick_by_direct_absorption_percent": 0.0}, "structure": {"cell": {"a": 5.16, "b": 5.165, "c": 7.892, "alpha": 109.11, "beta": 102.65, "gamma": 99.5}, "sites": [["Mg", "1a", 0, 0, 0], ["Mg", "1f", 0.5, 0, 0.5], ["Mg", "2i", 0.1019, 0.2017, 0.6999], ["Mg", "2i", 0.2, 0.4002, 0.4], ["Mg", "2i", 0.3011, 0.6039, 0.1001], ["Co", "2i", 0.4, 0.7997, 0.8], ["O", "2i", 0.0457, 0.5986, 0.8507], ["O", "2i", 0.147, 0.799, 0.5468], ["O", "2i", 0.2454, 0.9982, 0.2502], ["O", "2i", 0.3474, 0.205, 0.9489], ["O", "2i", 0.4505, 0.3942, 0.6477]], "relaxed_in": "r²SCAN+U (U = 2.3 eV on Co)", "starting_structure": "a calculated one from the Open Quantum Materials Database"}, "ground_state": {"method": "r²SCAN+U", "program": "dft", "energy_above_hull_meV_per_atom": 2, "magnetic_order": "antiferromagnetic"}, "notes_on_the_results": {"notes": ["Every transition is moved up by 1.05 eV, which makes the least direct gap 4.48 eV, as in HSE06. That is also its band gap, to within 0.02 eV.", "The transition across r²SCAN+U's least direct gap is weak: its Kane energy 2|p|²/m is 0.02 eV, as a mean over polarisations. No transition at that point up to 3.0 eV higher has a mean Kane energy of 1 eV.", "Some polarisation reaches 1 per μm at 4.48 eV, but from 5.10 to 5.49 eV none does, and only at 5.57 eV do they all. The first polarisation lies at 42° from c and the last at 25° from b, 66° apart. In between, the strongest absorption falls back to 0.00 per μm, at 5.27 eV.", "Up to 11 eV, the mean ε₂, smoothed by 0.1 eV, has a peak of 2.2 at 7.8 eV.", "A weaker band lies below the main absorption, and the onset at 1 per μm may be either's."]}, "run_times": {"this_property": ["HSE06 single point with band energies (40 atoms, 16 k-points, bands at 5 k-points, spin-polarised): 2.9 min on 16 vCPUs (AMD EPYC).", "r²SCAN+U single point with independent-particle optics (40 atoms, 120 k-points, 60-point k-mesh for the optics, 288 bands, k·p interpolation between the k-points, spin-polarised): 3.2 min on 16 vCPUs (AMD EPYC).", "r²SCAN+U single point with independent-particle optics (40 atoms, 120 k-points, 1 k-point for the optics, 76 empty bands, spin-polarised): 99 s on 16 vCPUs (AMD EPYC).", "Together these used 2.1 vCPU-hours."]}}